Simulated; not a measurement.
{"title": "Diffusion of Sb through Ru, by vacancies", "series": ["Guests in Ru, on the host's site", "Sb in elemental metals, on the host's site"], "method": "Plane-wave PAW DFT in our DFT code, in a neutral periodic cell of the ideal crystal, of fixed size, at 0 K, with no zero-point energy or spin–orbit coupling. The learned potential PET-OMat-S 1.0 proposed starting structures, and gives none of the values. r²SCAN relaxed them with quicker settings: a 3×3×2 k-mesh, a smearing of 0.2 eV, coarser grids, larger cores for a host's late metals, and plane waves that fade out around 390 eV. r²SCAN's energies are single points at those structures, on a 6×6×5 mesh (interpolated from a coarser one) with that cutoff at 450 eV and a search for lower electronic and magnetic states, and are extrapolated from a smearing of 0.1 eV to none. PBEsol, RPBE and optB86b-vdW gave single points on the coarse mesh, with spin only where r²SCAN has moments and with those structures stretched to each one's own lattice, and take r²SCAN's correction for the mesh.", "search": "The potential found 7 forms and tried 33 paths between them. r²SCAN then made 8 relaxations, screened the saddles that could matter by single points, and made 9 climbing-image elastic bands, from bent starts. No saddle's vibrations were calculated. The search allows one vacancy, within 4.8 Å of the guest, and at most one host atom on a wrong site, so it leaves out clusters of vacancies. This is diffusion through the perfect lattice, while in a real film grain boundaries are often much faster.", "definitions": "The migration barrier is the highest saddle of the lowest path found on which the guest can travel without end, over the defect's lowest form. The pair has to travel as a whole, so the vacancy must also get round the guest, or leave it and come back. A binding energy is positive where the two attract. The activation energies are the highest saddle over the lone guest on its site, with and without the cost of making the vacancy, and hold at low temperature while few guests are paired. But where a vacancy costs less than the binding energy, most guests on these sites are paired in equilibrium, so the one with equilibrium vacancies counts from the pair, and equals the migration barrier. Clusters aren't allowed for. A guest that prefers another sort of site has to pay that difference too. A removed host atom joins the host. A relaxation volume is by how much the defect would swell the crystal at a fixed shape (which the bulk modulus also assumes), and directions are on the conventional cell's three axes.", "known_errors": "Against measurements, the main method's activation energies were 7% off on average (0.23 eV, and at worst 32% too low, for Pt in Pt) for self-diffusion in 9 metals, and 6% off on average (0.22 eV, and at worst 17% too high, for Al in Zr) for 14 solutes in Ni, W, Ti and Zr. Differences between guests in one host were off by 0.28 eV, which is 74% of their mean size, and 10 of the 11 over 0.3 eV had the right sign. That misses our mark for the differences. The barrier wasn't checked apart from the other terms. In tests, a final mesh 1.6 times as dense moved 9 barriers by 0.01 eV on average (0.4% of their size, and 0.03 eV at most), and 21 vacancies' formation energies by 0.03 eV on average (1.4% of their size, and 0.13 eV at most). Cells of twice the size moved 14 barriers by 0.09 eV on average (3.0% of their size, and 0.39 eV at most), and 12 vacancies' formation energies by 0.07 eV on average (2.3% of their size, and 0.29 eV at most). VASP in our DFT code's place moved 7 barriers by 0.01 eV on average (0.3% of their size, and 0.02 eV at most), and 4 vacancies' formation energies by 0.01 eV on average (0.3% of their size, and 0.02 eV at most). The search can miss a lower path or form. Of 53 routes that a test searched again, twice as hard and with other potentials, 4 ended with a saddle or a resting form over 0.1 eV lower, and 2 with one that much higher, by up to 23% of the barrier. Binding energies are less sure in proportion. The denser mesh moved 7 of them by 0.03 eV on average (9% of their size, and 0.06 eV at most), and the larger cells moved 10 by 0.04 eV (10%, and 0.14 eV at most).", "host": {"name": "Ru", "structure": "hexagonal close-packed", "space_group": "P6_3/mmc (194)", "r²SCAN lattice constants, Å": [2.704, 2.704, 4.263], "r²SCAN bulk modulus, GPa": 338, "supercell": "96 sites, at least 10.82 Å from their images"}, "values": {"migration barrier, eV": {"r²SCAN": 2.52, "PBEsol": 2.6, "RPBE": 2.32, "optB86b-vdW": 2.49}, "vacancy's formation energy, eV": {"r²SCAN": 2.82, "PBEsol": 3.04, "RPBE": 2.65, "optB86b-vdW": 2.93}, "activation energy with equilibrium vacancies, eV": {"r²SCAN": 4.65, "PBEsol": 4.94, "RPBE": 4.32, "optB86b-vdW": 4.73}, "binding energy of the lowest pair, eV": {"r²SCAN": 0.69, "PBEsol": 0.71, "RPBE": 0.65, "optB86b-vdW": 0.69}, "activation energy at a fixed concentration of vacancies, eV": {"r²SCAN": 1.84, "PBEsol": 1.9, "RPBE": 1.67, "optB86b-vdW": 1.8}, "r²SCAN binding energy of a pair 4.68 Å apart, partly with the quicker settings, eV": 0.04, "the path's highest hop that moves the guest": {"in which": "the guest moves 2.33 Å", "its top over the lowest pair, eV": {"r²SCAN": 0.91, "PBEsol": 0.88, "RPBE": 0.78, "optB86b-vdW": 0.83}}, "directions": "That barrier is for travel within the (0 0 1) plane or any equivalent. A vacancy that goes further than 4.8 Å from the guest wasn't tried, and might open more directions at that barrier.", "migration barrier in all three dimensions (an upper bound), eV": {"r²SCAN": 2.54, "PBEsol": 2.62, "RPBE": 2.34, "optB86b-vdW": 2.49}, "agreement": "r²SCAN, PBEsol, RPBE and optB86b-vdW put the migration barrier from 2.32 to 2.60 eV, a spread of 11% of r²SCAN's value."}, "rates": {"about": "Each is log₁₀ of a rate in s⁻¹, as ν exp(−E/kT) with that functional's energy. ν is 4 THz, the frequency in a sine-shaped well of the limiting hop's r²SCAN height, length and mass. That leaves out the entropy and the number of equivalent hops, which can add two or more decades, and an error of 0.1 eV is 0.75 decades at 400 °C.", "one pair's passages over the highest saddle": {"100 °C": {"r²SCAN": -21.5, "PBEsol": -22.6, "RPBE": -18.7, "optB86b-vdW": -21.0}, "400 °C": {"r²SCAN": -6.3, "PBEsol": -6.9, "RPBE": -4.8, "optB86b-vdW": -6.0}, "800 °C": {"r²SCAN": 0.8, "PBEsol": 0.4, "RPBE": 1.7, "optB86b-vdW": 0.9}}, "one guest atom's, with equilibrium vacancies": {"100 °C": {"r²SCAN": -50.3, "PBEsol": -54.1, "RPBE": -45.7, "optB86b-vdW": -51.3}, "400 °C": {"r²SCAN": -22.2, "PBEsol": -24.4, "RPBE": -19.7, "optB86b-vdW": -22.8}, "800 °C": {"r²SCAN": -9.3, "PBEsol": -10.6, "RPBE": -7.7, "optB86b-vdW": -9.6}}}, "the lowest form, in r²SCAN": {"form": "The guest is on a site of Ru, 0.16 Å from its centre. Empty site: Ru (2.5 Å from the guest).", "guest's nearest atoms' distances, Å": {"Ru": [2.65, 2.65, 2.68, 2.68, 2.76, 2.76, 2.76, 2.81, 2.81, 2.84, 2.84]}, "guest's Bader charge, e": 0.41, "guest's Bader volume, Å³": 16.5, "guest's moment, μB": 0.0, "relaxation volume, Å³": 1.6, "atoms around the guest (x y z from it, Å)": "Ru -0.08 1.65 2.07; Ru -1.47 -0.75 2.07; Ru 1.31 -2.34 -0.14; Ru 2.68 0.04 -0.14; Ru 1.30 -0.75 -2.32; Ru 1.32 2.43 -0.12; Ru -1.44 -2.35 -0.12; Ru -0.07 1.62 -2.29; Ru -1.44 -0.74 -2.29; Ru -2.83 0.05 -0.13; Ru -1.46 2.43 -0.13"}, "the highest saddle, in r²SCAN": {"on a hop in which": "an atom of Ru moves 2.79 Å", "that atom's nearest atoms' distances, Å": {"Ru": [2.38, 2.42, 2.62, 2.76, 2.76, 2.89, 2.89], "Sb": [2.51]}, "guest's nearest atoms' distances, Å": {"Ru": [2.51, 2.63, 2.67, 2.67, 2.71, 2.71, 2.74, 2.74, 2.77, 2.81, 2.81]}, "guest's Bader charge, e": 0.41, "guest's Bader volume, Å³": 15.4, "guest's moment, μB": 0.0, "relaxation volume, Å³": 4.4, "atoms around the guest (x y z from it, Å)": "Ru 0.92 0.53 2.27; Ru -1.34 -0.77 -2.13; Ru 0.08 1.64 -2.11; Ru 1.46 -0.75 -2.11; Ru -2.70 0.05 0.10; Ru -1.31 -2.37 0.10; Ru -1.28 2.42 0.09; Ru 1.46 -2.32 0.09; Ru -1.35 -0.78 2.29; Ru 2.80 0.06 0.13; Ru 1.45 2.40 0.13"}, "path": {"about": "Energies here are r²SCAN's with the quicker settings, over form A, which is the lowest with the final ones. These hops can be repeated without end, and each round advances the guest by 1.35 Å along [1 0 0] on average.", "forms": {"A": {"energy, eV": 0.0, "form": "The guest is on a site of Ru, 0.16 Å from its centre. Empty site: Ru (2.5 Å from the guest)."}}, "hops": [{"from": "A", "to": "A", "in which": "an atom of Ru moves 2.79 Å", "top, eV": 2.61}, {"from": "A", "to": "A", "in which": "the guest moves 2.33 Å", "top, eV": 0.91}]}, "run_times": ["r²SCAN relaxation of the perfect supercell, in our DFT code (96 atoms): 94 s on 16 vCPUs (AMD EPYC).", "r²SCAN single points at the full cutoff, on the fine mesh with a search for lower electronic states, and on the coarse mesh, in our DFT code, 2 runs (95 to 96 atoms): 882 to 1,475 s each on 16 vCPUs (AMD EPYC).", "single points in PBEsol, RPBE, optB86b-vdW, in our DFT code, 2 runs (95 to 96 atoms): 179 to 190 s each on 8 vCPUs (AMD EPYC).", "relaxations of a reference crystal or molecule in each functional, in our DFT code, 4 runs (2 to 6 atoms): 6 to 57 s each on 8 vCPUs (AMD EPYC).", "a search for forms and paths with the learned potential PET-OMat-S 1.0, which only proposes structures (95 atoms): 189 s on 8 vCPUs (AMD EPYC).", "a stretch of the search for the lowest path, which is many r²SCAN relaxations and elastic bands, in our DFT code (95 atoms): 157 s on one H100.", "r²SCAN single points at the full cutoff, on the fine mesh with a search for lower electronic states, and on the coarse mesh, in our DFT code, 8 runs (95 to 96 atoms): 39 to 55 s each on one H100.", "single points in PBEsol, RPBE, optB86b-vdW, in our DFT code, 2 runs (95 to 96 atoms): 14 to 56 s each on one H100.", "a search for single sites' forms with the learned potential PET-OMat-S 1.0, which only proposes structures, 2 runs (95 to 96 atoms): 55 to 113 s each on 4 vCPUs (AMD EPYC).", "r²SCAN relaxations of one site, in our DFT code, 2 runs (95 to 96 atoms): 80 to 147 s each on 8 vCPUs (AMD EPYC, Intel Xeon 6975P-C)."]}